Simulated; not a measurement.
{"formula": "Y2Rh3Sn5", "space_group": "Cmc2_1", "property": "vacancy", "of": {"defect": "Rh vacancy", "site": ["Rh", "4a", 0, 0.1063, 0.7446], "charge": 0}, "method": {"name": "r²SCAN supercell, relaxed in a fixed cell", "program": "dft", "known_error": "In 25 pure metals the vacancy's energy was 0.3 eV from the measured one on average and up to 1.1 eV off; no alloy or metallic compound was checked, and of magnetic compounds only two oxides, whose O vacancies were 0.3 and 0.9 eV too high."}, "notes": ["It is in a supercell of 80 atoms that repeats every 11.4 Å.", "In the compound the chemical potential of Rh is at most its element's, and wherever it is lower, the vacancy costs less by as much.", "An element's sites are numbered in the order in which the structure lists them.", "The values leave out spin–orbit coupling."], "values": {"formation_energy_with_its_atom_put_in_its_element_eV": 1.62, "the_same_with_no_atom_moved_eV": 1.81, "element_as": "fcc Rh (space group Fm-3m)", "change_of_net_moment_muB": 0.0}, "structure": {"cell": {"a": 4.409, "b": 26.391, "c": 7.224}, "sites": [["Y", "4a", 0, 0.0244, 0], ["Y", "4a", 0, 0.3281, 0.0193], ["Rh", "4a", 0, 0.1063, 0.7446], ["Rh", "4a", 0, 0.2776, 0.5276], ["Rh", "4a", 0, 0.4494, 0.7784], ["Sn", "4a", 0, 0.0963, 0.3747], ["Sn", "4a", 0, 0.2051, 0.8131], ["Sn", "4a", 0, 0.2103, 0.2403], ["Sn", "4a", 0, 0.3801, 0.4928], ["Sn", "4a", 0, 0.4526, 0.1617]], "relaxed_in": "r²SCAN", "starting_structure": "a measured one from the Crystallography Open Database"}, "ground_state": {"method": "r²SCAN", "program": "dft", "energy_above_hull_meV_per_atom": 0, "magnetic_order": "none"}, "notes_on_the_results": {"notes": ["Of the sites that DFT relaxed, the cheapest is Rh1.", "Relaxing moves the nearest atoms: 6 Sn by between 0.14 Å inwards and 0.20 Å outwards; 1 Y by 0.07 Å inwards.", "A learned potential (PET-OMat) gave DFT its first guesses, and found no other low minimum by pushing the atoms around this vacancy. Also relaxed: Rh3, 0.24 eV higher (its largest move is Sn's 0.22 Å); Rh2, 0.46 eV higher (its largest move is Sn's 0.11 Å). That comparison is only on the relaxation's coarser k-points."]}, "run_times": {"this_property": ["The learned potential PET-OMat, relaxations of a supercell with a vacancy (79 atoms, 3 defect positions): 79 s on 16 vCPUs (AMD EPYC).", "r²SCAN relaxation in a fixed cell, 4 runs (12 k-points): from 2.1 min (80 atoms, 4 steps) to 4.5 min (79 atoms, 5 steps) on 16 vCPUs (Intel Xeon), summing to 13 min.", "r²SCAN single point, 10 runs (79 atoms): from 96 s (12 k-points) to 8.1 min (100 k-points) on 16 vCPUs (Intel Xeon), summing to 34 min.", "r²SCAN single point, 2 runs (20 atoms): 28 s (48 k-points) and 4.7 min (400 k-points) on 4 vCPUs.", "Together these used 13 vCPU-hours.", "Its runs, timed or not, include those on the perfect crystal, but not any shared ones behind its element's energy."]}}